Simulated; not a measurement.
{"formula": "Ca6CoN5", "space_group": "P6_3/mcm", "property": "electronic permittivity and Born charges", "method": {"name": "HSE06 perturbation theory, with the ions held, on the structure from r²SCAN, in its magnetic order and averaged over that order's domains", "program": "dft", "known_error": "In our tests of HSE06 on 15 magnetic insulators, beside four in which it gave no value or didn't finish, the electronic permittivity was typically 6% from the measured one, and no crystal's mean error was much over 10%, except in two compounds of Eu, whose values were 20 and 51% too high."}, "notes": ["The indices and the reflectance, at normal incidence, hold well below the gap and above the vibrations, and the polarisability is by Clausius and Mossotti's relation. A single permittivity is a mean over directions, and the single index and the reflectance follow from the mean electronic permittivity. The principal indices are listed lowest first, and the birefringence is their spread.", "Tensors have x along a and y in the plane of a and b, and a Born tensor is that of the atom at its site's listed position, with a row for each direction of the field. An element's sites are numbered in the structure's order.", "The structure's stability wasn't tested in HSE06.", "The remaining notes are on the crystal's structure and ground state.", "r²SCAN can choose the wrong magnetic order, or give one to a crystal that really has none."], "caution": "Some of these results are doubtful; see the notes after them.", "values": {"electronic_permittivity": 5.14, "refractive_index": 2.27, "principal_refractive_indices": [2.12, 2.337, 2.337], "birefringence": 0.218, "reflectance_below_the_gap": 0.15, "electronic_polarisability_Å3_per_formula_unit": 28.1, "electronic_permittivity_tensor": [[5.46, 0, 0], [0, 5.46, 0], [0, 0, 4.49]], "born_charges_e": [{"site": "Ca", "mean": 2.12, "tensor": [[2.2, 0, -0.14], [0, 1.99, 0], [-0.26, 0, 2.17]]}, {"site": "Co", "mean": 1.03, "tensor": [[2.05, 0, 0], [0, 2.05, 0], [0, 0, -1.02]]}, {"site": "N1", "mean": -2.94, "tensor": [[-2.86, 0, 0], [0, -2.86, 0], [0, 0, -3.1]]}, {"site": "N2", "mean": -2.62, "tensor": [[-3.87, 0, 0], [0, -2.07, 0], [0, 0, -1.93]]}]}, "structure": {"cell": {"a": 6.234, "c": 12.082}, "sites": [["Ca", "12k", 0.4003, 0, 0.1221], ["Co", "2a", 0, 0, 0.25], ["N", "4d", "1/3", "2/3", 0], ["N", "6g", 0.7085, 0, 0.25]], "relaxed_in": "r²SCAN", "starting_structure": "a guess, made by putting other elements into another crystal's structure, and relaxing or resizing it with learned potentials"}, "ground_state": {"method": "r²SCAN", "program": "dft", "energy_above_hull_meV_per_atom": 0, "magnetic_order": "antiferromagnetic"}, "notes_on_the_results": {"notes": ["Where the gap without exact exchange is narrow or closed, as it is here, HSE06's electronic permittivity can be far off.", "The remaining notes are on the crystal's structure and ground state.", "Without a U, the gap in r²SCAN of a compound with moments on an open d shell can be several times too narrow."]}, "run_times": {"this_property": ["HSE06 single point (48 atoms, 12 k-points, spin-polarised): 3.0 min on 16 vCPUs (Intel Xeon).", "HSE06 DFPT permittivity and Born charges with their ground state (48 atoms, 12 k-points, further k-points of its own for the field's response, spin-polarised): 54 min on 32 vCPUs (Intel Xeon).", "Together these used 29 vCPU-hours."]}}